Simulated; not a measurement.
{"series": "Ru(cyclo[CCHCHCHCH])*, on the clean faces of conductors", "what_changes": "the face", "about": "These values are gathered from the members' own records, and the series may have further members that aren't given here. A pair of members is compared in the methods that have both. The methods disagree on it if two put it in opposite orders, each by more than any stated margin, and it's otherwise too close to tell if one is within that margin. Signs are counted likewise. A percentage is null where the mean size is within the margin. Agreement between methods doesn't show that they're right.", "quantities": [{"quantity": "the energy of Ru(solid) + 5 CH4(g) → Ru(cyclo[CCHCHCHCH])* + 8 H2(g), in eV", "methods_and_checks": ["Plane-wave PAW DFT. rev-vdW-DF2 made the structures and vibrations, from starts that learned potentials proposed, and r²SCAN+rVV10, optB88-vdW and RPBE are single points on those structures. optB88-vdW is close kin to rev-vdW-DF2, so their agreement shows little, and RPBE has no dispersion, so it binds large fragments too weakly. A star marks what is adsorbed. Each fragment is alone in its cell on a clean face, where a film that grows is crowded and rough. Energies are electronic, with no zero-point energy unless they say so. Against 9 binding energies of H, O and small molecules on Ru, Rh and Ir, derived from measurements, the mean absolute error was 0.33 eV (29% of the mean size) in rev-vdW-DF2, 0.49 (43%) in r²SCAN+rVV10, 0.33 (29%) in optB88-vdW and 0.29 (25%) in RPBE. In rev-vdW-DF2, all of them were too strong. RPBE's error is mostly that of NH₃ and two alkanes, which it binds too weakly or not at all. In rev-vdW-DF2, 7 differences between them of over 0.2 eV (0.61 on average) were 25% off, and 100% had the right sign. So rev-vdW-DF2 missed our pass mark (0.2 eV and 25%, with differences under 50% off and 85% right in sign). Trends between faces are barely tested. No measured case had a halogen, a precursor or a large ligand, or was on Mo or a compound. In all 26 whole reactions that were checked against tabulated enthalpies (of metal halides, carbonyls and RuO₄), all four methods put the way from the gaseous precursor to the film too far uphill, by a mean 1.6 to 1.9 eV a molecule (47% to 57% of the mean size). Their spread doesn't show this error, and how it's shared among the steps is unknown."], "members": [{"member": "CsCl-type RuSi(110)", "rev-vdW-DF2": 6.25, "r²SCAN+rVV10": 6.89, "optB88-vdW": 6.29, "RPBE": 7.58}, {"member": "Ru(0001)", "note": "It has a ring that lies on the slab, and holds its Ru by only one carbon, so it's well on the way to splitting.", "rev-vdW-DF2": 5.39, "r²SCAN+rVV10": 5.91, "optB88-vdW": 5.46, "RPBE": 7.2}, {"member": "Ru(10-11)", "note": "It has a ring that lies on the slab, and holds its Ru by only one carbon, so it's well on the way to splitting.", "rev-vdW-DF2": 4.81, "r²SCAN+rVV10": 5.33, "optB88-vdW": 4.87, "RPBE": 6.6}, {"member": "Ru(10-15)", "note": "It has a ring that lies on the slab, and holds its Ru by only one carbon, so it's well on the way to splitting.", "rev-vdW-DF2": 4.14, "r²SCAN+rVV10": 4.62, "optB88-vdW": 4.22, "RPBE": 5.89}, {"member": "RuAl(100)", "rev-vdW-DF2": 5.98, "r²SCAN+rVV10": 6.87, "optB88-vdW": 5.89, "RPBE": 6.95}, {"member": "RuAl(110)", "note": "It has a ring that lies on the slab, and holds its Ru by only one carbon, so it's well on the way to splitting.", "rev-vdW-DF2": 5.47, "r²SCAN+rVV10": 6.09, "optB88-vdW": 5.52, "RPBE": 7.02}], "agreement": {"margin": 0.05, "all methods but RPBE": {"on_each_member's_sign": {"agree": 6, "disagree": 0}, "on_each_pair's_order": {"agree": 14, "disagree": 0, "too_close_to_tell": 1}}, "all methods": {"on_each_member's_sign": {"agree": 6, "disagree": 0}, "on_each_pair's_order": {"agree": 11, "disagree": 3, "too_close_to_tell": 1}}, "r²SCAN+rVV10 against rev-vdW-DF2": {"on_each_member's_sign": {"agree": 6, "disagree": 0}, "on_each_pair's_order": {"agree": 14, "disagree": 0, "too_close_to_tell": 1}, "mean_difference": 0.612, "mean_absolute_difference_as_percent_of_the_mean_size": 11.5, "mean_absolute_difference_in_changes_between_members_as_percent_of_their_mean_size": 17.8}, "optB88-vdW against rev-vdW-DF2": {"on_each_member's_sign": {"agree": 6, "disagree": 0}, "on_each_pair's_order": {"agree": 15, "disagree": 0}, "mean_difference": 0.035, "mean_absolute_difference_as_percent_of_the_mean_size": 1.2, "mean_absolute_difference_in_changes_between_members_as_percent_of_their_mean_size": 6.7}, "RPBE against rev-vdW-DF2": {"on_each_member's_sign": {"agree": 6, "disagree": 0}, "on_each_pair's_order": {"agree": 12, "disagree": 3}, "mean_difference": 1.53, "mean_absolute_difference_as_percent_of_the_mean_size": 28.7, "mean_absolute_difference_in_changes_between_members_as_percent_of_their_mean_size": 40.9}}}]}